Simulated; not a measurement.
{"formula": "LaSF", "space_group": "P4/nmm", "property": "band gap", "method": {"name": "HSE06, without phonons or spin–orbit coupling, but for the values that name the coupling", "program": "dft", "known_error": "In our tests on 150 semiconductors to which it gave 1 to 4 eV, HSE06 missed the measured gap by 0.3 eV on average, and was up to about 1 eV too narrow in ionic ones."}, "caution": "The crystal's structure or ground state is in some doubt; see the notes after the results.", "values": {"band_gap_eV": 2.41, "gap_type": "direct", "valence_top_at": "Γ", "conduction_bottom_at": "Γ", "least_direct_gap_eV": 2.41, "band_gap_with_spin_orbit_eV": 2.38}, "measured": ["The measured optical gap is 2.8 eV, at an unstated temperature, taken here to be of the form with space group P4/nmm (quoted by Tomczak et al., arXiv:1301.0630, 2013).", "A measured optical gap includes the effect of vibrations, which usually narrow it, by as much as 1 eV in the widest gaps. The exciton's binding lowers it too, and only some calculations include that. It can lie above a calculated one where the gap is indirect or forbidden, or where it is read from a Tauc plot, which depends on the kind of transition that is assumed.", "Measured: band gap 2.71 eV (powder, diffuse reflectance).", "Measured: optical gap 3.0 eV (tetragonal, PbFCl type, diffuse reflectance)."], "structure": {"origin_choice": 2, "cell": {"a": 4.054, "c": 6.972}, "sites": [["La", "2c", 0.25, 0.25, 0.2299], ["S", "2c", 0.25, 0.25, 0.6517], ["F", "2a", 0.75, 0.25, 0]], "relaxed_in": "r²SCAN", "starting_structure": "a measured one from the Crystallography Open Database"}, "ground_state": {"method": "r²SCAN", "program": "dft", "energy_above_hull_meV_per_atom": 0, "band_gap_eV": 1.87, "magnetic_order": "none"}, "notes_on_the_results": {"notes": ["The gap with spin–orbit coupling is HSE06's, less the 0.03 eV that the coupling takes from the gap in r²SCAN on this structure.", "The remaining notes are on the crystal's structure and ground state.", "Learned potentials relaxed some other structures of this formula and put them higher, and DFT didn't calculate them, so one may still be lower."]}, "run_times": {"this_property": ["HSE06 single point (6 atoms, 72 k-points): 8 s on 16 vCPUs (AMD EPYC).", "r²SCAN+SOC single point with band energies (6 atoms, 72 k-points, with a search for the band edges): 13 s on 16 vCPUs (AMD EPYC).", "Together these used 5.6 vCPU-minutes.", "Of these, the runs added for a study of the band edges with spin–orbit coupling used 3.5 vCPU-minutes."]}}